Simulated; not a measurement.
{"title": "The residual resistivity of Al3Sc (L12) with N between the sites, 2.9 for each 100 of all its sites", "composition, at.%": {"Sc": 24.3, "Al": 72.9, "N": 2.8}, "the perfect crystal": "Al3Sc (L12), Pm-3m (221)", "series": ["The residual resistivity of Al3Sc (L12) with N between the sites", "The residual resistivity of Al3Sc (L12) with defects, about 3 for each 100 of all the crystal's sites", "The residual resistivity of conductors with N between the sites, about 3 for each 100 of all the crystal's sites"], "method": "The Kubo–Greenwood formula, summed by our own script on the levels and velocities of plane-wave PAW DFT in VASP 6.6.1, in r²SCAN, PBEsol and LDA, all on structures that PBEsol relaxed at 520 eV on 2×2×2 k-points. Each method has one self-consistent run on each cell, on 8 other inequivalent k-points, at 400 eV, with a Gaussian smearing of 0.1 eV and the PBE PAW datasets N, Al and Sc_sv. The runs have no spin, and no moments were tried. A periodic cell conducts perfectly by itself, so each one's conductivity, as a mean over directions, was summed with an added scattering rate η of 0.1 to 0.5 eV (a Lorentzian's half width), and fitted to 1/(ρ + aη) + cη. The result is the cells' mean ρ, and the extrapolation is our own. The atoms are at rest, so it leaves out phonons, as well as grain boundaries, surfaces, spin–orbit coupling and localisation beyond the cell.", "structures found by": "Three supercells of different shapes each had 52 Sc and 156 Al sites. In each, 6 N atoms were put at random, but at least 2.45 Å apart, on images of one place. That place is the lowest that the learned potential PET-MAD found for a lone one, by relaxing it from 5 holes and points between neighbours. Each cell was shaken and relaxed on PET-MAD, and PBEsol then relaxed its atoms and its cell. The disorder is frozen in, and wasn't annealed. We didn't calculate whether the crystal would hold so much, or would hold it in this form, so a real film may instead have other defects, clusters or a second phase.", "our tests": "We compared about 680 of our results with about 3 defects for each 100 sites, in PBEsol, with the dilute limit by another method and program, which they needn't match exactly. In hosts with ample carriers, about 530 defects with no spin gave a median of 0.99 times that limit, with four fifths between 0.78 and 1.22 times, and all between 0.3 and 2.5. Another 70 weak scatterers, whose limit is under 5 µΩ·cm, gave 0.8 to 2.3 times, and 34 that were run with spin 0.2 to 1.9. In semimetals and other hosts with few carriers, 46 gave 0.1 to 3.3 times. That leaves out the cases that we call unresolved and ten whose guests lay in another place, and no larger amount was compared. The functionals share these errors, so their spread is no bound on them.", "lab check": "This method narrowly passed its lab check on crystals. r²SCAN (or PBEsol, for three with moments) was off by a factor of 1.32 on average, where our limit for passing is 1.35, against the measured residual resistivities of 21 crystals with 2 to 26% of vacancies or solutes. It gave 0.6 to 1.3 times the measured value, but 3.5 times for one nitride whose perfect crystal is unstable. It put in the right order all ten pairs that differ only in amount, and whose measured values differ by over 20%. None had interstitials or exchanged atoms, and none was of NiAl, TiN, Ru, Mo, Rh or Ir.", "doubts": ["Some of these results are doubtful; see the notes after them."], "results": {"r²SCAN": {"the residual resistivity, in µΩ·cm": 43.7, "the same from each cell alone, µΩ·cm": [56.7, 35.6, 38.7], "the same from η of 0.2 to 0.6 eV, µΩ·cm": 46.9, "the same for the perfect crystal, which should give zero, µΩ·cm": 0.2, "states at the Fermi level, per eV and atom": 0.32, "the perfect crystal's states there": 0.29}, "PBEsol": {"the residual resistivity, in µΩ·cm": 42.8, "the same from each cell alone, µΩ·cm": [55.7, 35.2, 37.6], "the same from η of 0.2 to 0.6 eV, µΩ·cm": 46.2, "the same for the perfect crystal, which should give zero, µΩ·cm": 0.3, "states at the Fermi level, per eV and atom": 0.34, "the perfect crystal's states there": 0.31}, "LDA": {"the residual resistivity, in µΩ·cm": 42.7, "the same from each cell alone, µΩ·cm": [55.9, 35.0, 37.3], "the same from η of 0.2 to 0.6 eV, µΩ·cm": 46.2, "the same for the perfect crystal, which should give zero, µΩ·cm": 0.3, "states at the Fermi level, per eV and atom": 0.35, "the perfect crystal's states there": 0.31}}, "the methods' range, as % of their mean": 2, "the resistivity over the number of defects for each 100 of all the sites, µΩ·cm": {"r²SCAN": 15, "PBEsol": 15, "LDA": 15}, "each element's rough share of the states at the Fermi level within the atoms' spheres, in r²SCAN, %": {"Sc": 66, "Al": 31, "N": 2}, "the relaxed cells, in PBEsol": {"density, g/cm³": 3.1, "the perfect crystal's density, g/cm³": 3.08, "swelling over the perfect crystal with as many sites, % by volume (unsure by 0.5 points or more)": 0.6, "a guest's mean number of host atoms within 1.25 times its distance from the second nearest": {"Al": 4.0, "Sc": 2.0}, "the largest principal strain of any cell against the perfect crystal, at equal volumes, % (unsure by up to 2 points)": 0.4, "rms move of the atoms from their sites, Å": 0.04, "shortest and typical distance from an atom of the first element to the nearest of the second, Å": {"N–N": [2.91, 5.51], "N–Sc": [2.11, 2.16], "N–Al": [2.0, 2.01], "Sc–Sc": [3.89, 4.06], "Sc–Al": [2.8, 2.86], "Al–Al": [2.83, 2.86]}}, "the first cell": {"vectors, Å": [[0.0, 8.165, -12.266], [-0.001, 12.249, 8.178], [16.348, -0.001, 0.0]], "atoms, Å": [["N", 4.09, 14.29, 0.01], ["N", 6.13, 12.26, 4.1], ["N", 12.26, 16.32, -2.05], ["N", 8.16, 8.16, -2.05], ["N", 10.22, 12.23, -8.19], ["N", 14.29, 8.17, -4.07], ["Al", 0.01, 10.21, -10.22], ["Al", 2.05, 8.18, -10.23], ["Al", 2.04, 2.04, 0.0], ["Al", 0.01, 6.11, -2.03], ["Al", 2.04, 4.09, -2.05], ["Al", 2.08, 6.11, -4.08], ["Al", 0.01, 6.13, 2.04], ["Al", 2.05, 4.09, 2.05], ["Al", 2.05, 6.12, 0.01], ["Al", 0.02, 10.22, -6.13], ["Al", 2.07, 8.18, -6.14], ["Al", 2.05, 10.21, -8.17], ["Al", 0.0, 10.22, -2.03], ["Al", 2.09, 8.15, -2.03], ["Al", 2.07, 10.22, -4.08], ["Al", 16.33, 10.21, 2.04], ["Al", 2.04, 8.16, 2.05], ["Al", 2.03, 10.17, 0.0], ["Al", 16.35, 10.21, 6.14], ["Al", 2.04, 16.33, -6.12], ["Al", 2.01, 10.2, 4.09], ["Al", 0.01, 14.29, -6.13], ["Al", 2.04, 12.25, -6.12], ["Al", 2.04, 14.29, -8.17], ["Al", 16.34, 14.28, -2.06], ["Al", 2.03, 12.24, -2.05], ["Al", 2.02, 14.29, -4.08], ["Al", 16.34, 14.3, 2.06], ["Al", 1.99, 12.24, 2.05], ["Al", 2.05, 14.29, 0.0], ["Al", 16.34, 2.05, -2.04], ["Al", 2.01, 12.25, 6.14], ["Al", 2.0, 14.31, 4.09], ["Al", 16.35, 18.39, -2.04], ["Al", 2.02, 16.35, -2.05], ["Al", 2.04, 18.38, -4.09], ["Al", 0.01, 6.12, -6.14], ["Al", 2.03, 4.09, -6.11], ["Al", 2.02, 6.16, -8.18], ["Al", 4.08, 10.21, -10.23], ["Al", 6.13, 8.17, -10.25], ["Al", 6.14, 2.06, -0.01], ["Al", 4.1, 6.1, -2.04], ["Al", 6.12, 4.08, -2.03], ["Al", 6.12, 6.09, -4.11], ["Al", 4.08, 6.13, 2.05], ["Al", 6.1, 4.08, 2.03], ["Al", 6.12, 6.1, 0.02], ["Al", 4.08, 10.21, -6.13], ["Al", 6.11, 8.17, -6.17], ["Al", 6.09, 10.2, -8.18], ["Al", 4.1, 10.19, -2.05], ["Al", 6.14, 8.16, -2.05], ["Al", 6.11, 10.21, -4.1], ["Al", 4.07, 10.16, 2.05], ["Al", 6.12, 8.16, 2.07], ["Al", 6.13, 10.18, 0.02], ["Al", 4.08, 10.2, 6.15], ["Al", 6.13, 16.34, -6.11], ["Al", 6.13, 10.22, 4.1], ["Al", 4.08, 14.3, -6.11], ["Al", 6.1, 12.24, -6.11], ["Al", 6.1, 6.16, 4.1], ["Al", 4.08, 14.29, -2.02], ["Al", 6.12, 12.24, -2.04], ["Al", 6.14, 14.29, -4.08], ["Al", 4.06, 14.3, 2.02], ["Al", 6.14, 12.23, 2.08], ["Al", 6.11, 14.3, 0.0], ["Al", 4.08, 2.05, -2.05], ["Al", 6.13, 12.24, 6.12], ["Al", 6.15, 14.28, 4.09], ["Al", 4.08, 18.41, -2.07], ["Al", 6.15, 16.33, -2.06], ["Al", 6.13, 18.35, -4.1], ["Al", 4.08, 6.15, -6.12], ["Al", 6.15, 16.34, 2.03], ["Al", 6.14, 6.15, -8.2], ["Al", 8.16, 10.2, -10.25], ["Al", 10.21, 8.16, -10.24], ["Al", 10.22, 2.02, 0.01], ["Al", 8.16, 6.13, -2.05], ["Al", 10.23, 4.09, -2.03], ["Al", 10.19, 6.09, -4.11], ["Al", 8.17, 6.12, 2.07], ["Al", 10.22, 4.08, 2.06], ["Al", 10.23, 6.13, 0.02], ["Al", 8.15, 10.2, -6.16], ["Al", 10.2, 8.17, -6.17], ["Al", 10.22, 10.21, -8.19], ["Al", 8.15, 10.19, -2.05], ["Al", 10.17, 8.16, -2.04], ["Al", 10.2, 10.21, -4.12], ["Al", 8.19, 10.2, 2.07], ["Al", 10.24, 8.15, 2.06], ["Al", 10.22, 10.22, 0.01], ["Al", 8.19, 10.19, 6.15], ["Al", 10.21, 16.31, -6.15], ["Al", 10.25, 10.18, 4.1], ["Al", 8.16, 14.3, -6.12], ["Al", 10.22, 12.24, -6.16], ["Al", 10.22, 14.26, -8.18], ["Al", 8.18, 14.25, -2.06], ["Al", 10.21, 12.25, -2.07], ["Al", 10.21, 14.28, -4.11], ["Al", 8.17, 14.3, 2.04], ["Al", 10.24, 12.25, 2.03], ["Al", 10.19, 14.27, 0.01], ["Al", 8.19, 2.07, -2.03], ["Al", 10.26, 12.26, 6.15], ["Al", 10.25, 14.31, 4.1], ["Al", 8.19, 18.38, -2.06], ["Al", 10.24, 16.33, -2.05], ["Al", 10.21, 18.38, -4.1], ["Al", 8.16, 6.1, -6.18], ["Al", 10.19, 4.07, -6.11], ["Al", 10.2, 6.14, -8.18], ["Al", 12.28, 10.18, -10.23], ["Al", 14.33, 8.16, -10.2], ["Al", 14.31, 2.05, 0.0], ["Al", 12.24, 6.1, -2.03], ["Al", 14.3, 4.09, -2.02], ["Al", 14.3, 6.15, -4.08], ["Al", 12.28, 6.14, 2.03], ["Al", 14.34, 4.09, 2.03], ["Al", 14.3, 6.11, -0.01], ["Al", 12.26, 10.2, -6.14], ["Al", 14.3, 8.16, -6.11], ["Al", 14.34, 10.21, -8.17], ["Al", 12.24, 10.25, -2.04], ["Al", 14.28, 8.17, -2.06], ["Al", 14.3, 10.19, -4.09], ["Al", 12.27, 10.2, 2.04], ["Al", 14.3, 8.17, 2.03], ["Al", 14.3, 10.23, 0.0], ["Al", 12.28, 10.22, 6.11], ["Al", 14.33, 16.34, -6.17], ["Al", 14.31, 10.21, 4.08], ["Al", 12.28, 14.28, -6.15], ["Al", 14.34, 12.23, -6.13], ["Al", 14.34, 6.13, 4.08], ["Al", 12.27, 14.3, -2.06], ["Al", 14.32, 12.25, -2.03], ["Al", 14.32, 14.26, -4.1], ["Al", 12.27, 14.28, 2.08], ["Al", 14.3, 12.25, 2.04], ["Al", 14.33, 14.28, 0.02], ["Al", 12.27, 2.05, -2.03], ["Al", 14.31, 12.26, 6.14], ["Al", 14.3, 14.31, 4.1], ["Al", 12.27, 18.35, -2.04], ["Al", 14.29, 16.33, -2.04], ["Al", 14.32, 18.39, -4.1], ["Al", 12.24, 6.13, -6.12], ["Al", 14.32, 4.1, -6.12], ["Al", 14.32, 6.12, -8.16], ["Sc", 16.34, 8.17, -12.26], ["Sc", 16.34, 4.1, -4.08], ["Sc", 0.01, 4.09, 0.0], ["Sc", 0.0, 8.17, -8.16], ["Sc", 0.11, 8.16, -4.07], ["Sc", 16.33, 8.16, -0.02], ["Sc", 0.0, 8.17, 4.08], ["Sc", 0.01, 12.25, -8.17], ["Sc", 0.0, 12.24, -4.07], ["Sc", 0.0, 12.26, 0.0], ["Sc", 16.34, 12.26, 4.09], ["Sc", 16.33, 16.33, -4.08], ["Sc", 16.34, 16.33, 0.0], ["Sc", 4.09, 12.26, 8.15], ["Sc", 4.1, 4.06, -4.1], ["Sc", 4.08, 4.08, 0.0], ["Sc", 4.08, 8.17, -8.2], ["Sc", 4.11, 8.16, -4.08], ["Sc", 4.11, 8.16, 0.0], ["Sc", 4.07, 8.18, 4.11], ["Sc", 4.08, 12.26, -8.17], ["Sc", 4.08, 12.26, -4.06], ["Sc", 4.08, 12.14, 0.02], ["Sc", 3.98, 12.25, 4.07], ["Sc", 4.08, 16.33, -4.07], ["Sc", 4.08, 16.44, 0.0], ["Sc", 8.18, 12.25, 8.16], ["Sc", 8.16, 4.07, -4.08], ["Sc", 8.18, 4.1, 0.02], ["Sc", 8.17, 8.19, -8.2], ["Sc", 8.17, 8.15, -4.2], ["Sc", 8.17, 8.16, 0.11], ["Sc", 8.18, 8.16, 4.09], ["Sc", 8.06, 12.25, -8.18], ["Sc", 8.17, 12.23, -4.1], ["Sc", 8.15, 12.23, 0.01], ["Sc", 8.29, 12.25, 4.09], ["Sc", 8.19, 16.32, -4.09], ["Sc", 8.17, 16.32, -0.02], ["Sc", 12.28, 20.39, -4.07], ["Sc", 12.27, 4.11, -4.08], ["Sc", 12.26, 4.08, 0.02], ["Sc", 12.27, 8.16, -8.18], ["Sc", 12.13, 8.17, -4.08], ["Sc", 12.25, 8.17, -0.02], ["Sc", 12.28, 8.14, 4.09], ["Sc", 12.37, 12.24, -8.18], ["Sc", 12.26, 12.24, -4.11], ["Sc", 12.26, 12.27, -0.01], ["Sc", 12.27, 12.25, 4.09], ["Sc", 12.27, 16.33, -4.2], ["Sc", 12.26, 16.33, 0.1]]}, "notes_on_the_results": {"doubts": ["In r²SCAN, PBEsol and LDA the cells differ so much that the value is over 15% unsure."]}, "run_times": ["relaxations with the learned potential PET-MAD, and not DFT, 5 runs (57 to 214 atoms): 35 to 1,629 s each on 4 vCPUs (AMD EPYC).", "PBEsol relaxation, in VASP, 4 runs (208 to 214 atoms): 497 to 2,944 s each on 32 vCPUs (AMD EPYC).", "r²SCAN single point with optical matrix elements, in VASP, 6 runs (208 to 214 atoms): 1,599 to 3,738 s each on 32 vCPUs (AMD EPYC).", "PBEsol single point with optical matrix elements, in VASP, 6 runs (208 to 214 atoms): 833 to 2,389 s each on 32 vCPUs (AMD EPYC, Intel Xeon).", "LDA single point with optical matrix elements, in VASP, 6 runs (208 to 214 atoms): 1,334 to 2,337 s each on 32 vCPUs (AMD EPYC, Intel Xeon)."]}